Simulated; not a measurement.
{"formula": "PtSc6Se5", "space_group": "C2/m", "property": "band gap", "method": {"name": "HSE06, without phonons or spin–orbit coupling, but for the values that name the coupling", "program": "dft", "known_error": "In our tests HSE06 closed several narrow gaps, of up to 0.3 eV, and an optical one of 0.75 eV. A zero can also be false where the real crystal has a lower symmetry."}, "notes": ["The calculation keeps the crystal's symmetry, so it could miss a gap that needs orbitals or charges to order, or atoms to pair."], "structure": {"cell": {"a": 6.741, "b": 11.674, "c": 6.734, "beta": 109.53}, "sites": [["Pt", "2a", 0, 0, 0], ["Sc", "4i", 0.2358, 0, 0.7602], ["Sc", "8j", 0.2356, 0.1578, 0.2366], ["Se", "2d", 0, 0.5, 0.5], ["Se", "4g", 0, 0.3343, 0], ["Se", "4h", 0, 0.1738, 0.5]], "relaxed_in": "r²SCAN", "starting_structure": "a calculated one from the Alexandria database"}, "values": {"band_gap_eV": 0.0, "band_gap_with_spin_orbit_eV": 0.0}, "ground_state": {"method": "r²SCAN", "program": "dft", "energy_above_hull_meV_per_atom": 2, "band_gap_eV": 0.0, "band_gap_with_spin_orbit_eV": 0.0, "magnetic_order": "none"}, "notes_on_the_results": {"notes": ["The valence and conduction bands overlap, by at least 0.34 eV.", "When HSE06 is made self-consistent with spin–orbit coupling, any gap is still under 0.05 eV."]}, "run_times": {"this_property": ["HSE06 single point with band energies (12 atoms, 4×4×4 k-mesh, bands at 10 k-points): 36 s on 16 vCPUs (AMD EPYC).", "HSE06 single point (12 atoms, 4×4×4 k-mesh): 33 s on 16 vCPUs (AMD EPYC).", "HSE06+SOC single point with band energies (12 atoms, 4×4×4 k-mesh, bands at 2 k-points): 4.2 min on 32 vCPUs (AMD EPYC).", "Together these used 2.5 vCPU-hours."]}}